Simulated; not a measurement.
{"formula": "K4SnO3", "space_group": "Pbca", "property": "Bader charges", "method": {"name": "r²SCAN, with Bader's analysis of the density", "program": "our DFT code", "known_error": "In our tests on over 100 crystals, our DFT code's and VASP's mean charges of an element differed by 0.01 e in the median, and by about 0.3 e at most, in perchlorates, where our DFT code's match a calculation with all the electrons."}, "notes": ["A Bader charge is not an oxidation state: in a salt it's usually smaller, and in an alloy it also counts how the atoms share the space.", "Our own script averages the atoms' charges, and gives any maximum of the density on a bond between two like atoms of a non-metal or metalloid to those atoms.", "The values leave out spin–orbit coupling.", "The remaining notes are on the crystal's structure and ground state.", "The gap in r²SCAN is typically 20 to 30% too narrow, by our tests."], "values": {"mean_charges_e": {"K": 0.8, "Sn": 1.06, "O": -1.42}, "mean_basin_volumes_Å3": {"K": 20.8, "Sn": 30.4, "O": 19.3}}, "structure": {"cell": {"a": 6.475, "b": 11.212, "c": 18.892}, "sites": [["K", "8c", 0.0455, 0.1121, 0.2032], ["K", "8c", 0.1243, 0.6759, 0.6552], ["K", "8c", 0.2261, 0.1892, 0.4438], ["K", "8c", 0.2416, 0.0563, 0.0362], ["Sn", "8c", 0.1088, 0.5685, 0.8507], ["O", "8c", 0.041, 0.5928, 0.1559], ["O", "8c", 0.0439, 0.149, 0.5668], ["O", "8c", 0.1254, 0.0191, 0.9017]], "relaxed_in": "r²SCAN", "starting_structure": "a calculated one from the Materials Project"}, "ground_state": {"method": "r²SCAN", "program": "our DFT code", "energy_above_hull_meV_per_atom": 0, "magnetic_order": "none"}, "run_times": {"this_property": ["Our DFT code, r²SCAN single point with Bader charges (64 atoms, 30 k-points): 78 s on 16 vCPUs (Intel Xeon)."]}}